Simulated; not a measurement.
{"formula": "Y2(CN2)3", "space_group": "C2/m", "property": "lattice thermal conductivity", "of": {"temperature_K": 300}, "method": {"name": "the phonons' Boltzmann equation with three-phonon, four-phonon and isotope scattering, and wave-like tunnelling between branches, on forces from r²SCAN", "program": "The DFT code, phono3py 4.13 and FourPhonon 1.3, with our own scripts for the force constants", "known_error": "In our test of r²SCAN near 300 K on 44 crystals that are bonded in three dimensions, it lay typically 13% above single crystals' measured values and 50% above polycrystals', and one in ten was off by a factor of 2."}, "notes": ["The crystal is taken as perfectly ordered, and any mixing of its elements on one kind of site, as in a solid solution, would usually lower the conductivity, and greatly if their masses differ widely.", "The conductivity is a mean over directions, for the perfect lattice as it is at 0 K, whether or not that survives to this temperature.", "The force constants were fitted to the forces in 128 randomly displaced supercells, with Born charges found by perturbation theory with r²SCAN.", "The strongest bonds set the cubic forces' share, which says little of a loosely held atom.", "The carriers' medians are weighted by the heat that each mode carries, and that of the free path needn't be the product of the other two. These medians follow whichever modes still carry the heat, so more scattering can raise them.", "The carriers' speed along a direction is only its part that way, and the figures that name no direction are of the mean.", "Branches are counted from the lowest at each wavevector.", "The phonons' mesh has 702 wavevectors, and a listed mode's share of the heat is that of all its equivalent wavevectors together. The modes nearest Γ also stand for the longer waves that the mesh misses, so their shares, and those of the lowest frequencies, depend on the mesh.", "Tunnelling between branches is in the conductivity, and is left out of the shares of the heat and of the medians. Tunnelling isn't calculated again for any figure in grains, with one isotope or without four-phonon scattering.", "The grains' walls are taken to scatter every phonon.", "Wavevectors q are in the reciprocal axes of the conventional cell.", "The remaining notes are on the crystal's structure and ground state.", "The gap in r²SCAN is typically 20 to 30% too narrow, by our tests."], "values": {"conductivity_W_per_m_K": 9.5, "conductivity_by_axis_W_per_m_K": {"a": 6.9, "b": 8.0, "c": 14}, "isotopically_pure_conductivity_W_per_m_K": 9.5, "conductivity_in_100_nm_grains_W_per_m_K": 6.4, "lattice_thermal_diffusivity_mm2_per_s": 4.5, "isochoric_heat_capacity_MJ_per_m3_K": 2.11, "heat_carriers": {"median_free_path_nm": 38, "median_speed_km_per_s": 3.5, "median_lifetime_ps": 9.1, "percent_of_heat_capacity_that_carries_half_the_heat": 1.4}, "heat_carriers_along_the_best_direction": {"median_speed_km_per_s": 3.4, "median_lifetime_ps": 8.3, "percent_of_heat_capacity_that_carries_half_the_heat": 0.81}, "heat_carriers_along_the_worst_direction": {"median_speed_km_per_s": 2.4, "median_lifetime_ps": 10, "percent_of_heat_capacity_that_carries_half_the_heat": 0.72}, "frequency_below_which_heat_is_carried_cm-1": {"50%": 79, "90%": 192}, "percent_of_heat_by_frequency_cm-1": {"0 to 50": 19, "50 to 100": 46, "100 to 150": 19, "150 to 200": 8, "200 to 250": 4, "250 to 300": 3, "over 300": 2}, "percent_of_heat_by_branch": {"1": 20, "2": 29, "3": 25, "4": 7, "5": 5, "6": 3, "7 to 33": 11}, "modes_that_carry_the_most_heat": [{"branch": 3, "at": "q = (0, 1/13, 1/9)", "equivalent_wavevectors": 4, "frequency_cm-1": 79, "speed_km_per_s": 9.3, "lifetime_ps": 13, "percent_of_heat": 3.1}, {"branch": 3, "at": "q = (0, 0, 1/9)", "equivalent_wavevectors": 2, "frequency_cm-1": 75, "speed_km_per_s": 10, "lifetime_ps": 14, "percent_of_heat": 2.4}, {"branch": 3, "at": "q = (1/3, 1/13, 0)", "equivalent_wavevectors": 4, "frequency_cm-1": 66, "speed_km_per_s": 6.2, "lifetime_ps": 19, "percent_of_heat": 2.1}, {"branch": 3, "at": "q = (1/3, 0, −1/9)", "equivalent_wavevectors": 2, "frequency_cm-1": 71, "speed_km_per_s": 8.9, "lifetime_ps": 17, "percent_of_heat": 2.1}, {"branch": 3, "at": "q = (0, 1/13, 0)", "equivalent_wavevectors": 2, "frequency_cm-1": 41, "speed_km_per_s": 5.8, "lifetime_ps": 38, "percent_of_heat": 2.0}, {"branch": 3, "at": "q = (1/3, 1/13, −1/9)", "equivalent_wavevectors": 4, "frequency_cm-1": 78, "speed_km_per_s": 7.3, "lifetime_ps": 13, "percent_of_heat": 1.9}, {"branch": 2, "at": "q = (0, 1/13, 1/9)", "equivalent_wavevectors": 4, "frequency_cm-1": 41, "speed_km_per_s": 4.5, "lifetime_ps": 32, "percent_of_heat": 1.8}, {"branch": 3, "at": "q = (1/3, 0, 0)", "equivalent_wavevectors": 2, "frequency_cm-1": 52, "speed_km_per_s": 6.6, "lifetime_ps": 21, "percent_of_heat": 1.7}], "heat_capacity_weighted_anharmonic_linewidth_percent_of_frequency": 1.5, "cubic_forces_at_classical_thermal_displacements_percent_of_harmonic": 14, "four_phonon_percent_of_heat_carrying_phonons_scattering": 11, "tunnelling_percent_of_conductivity": 3}, "structure": {"cell": {"a": 14.299, "b": 3.779, "c": 5.219, "beta": 95.94}, "sites": [["Y", "4i", 0.1342, 0, 0.5704], ["C", "2a", 0, 0, 0], ["C", "4i", 0.3284, 0, 0.9057], ["N", "4i", 0.0119, 0, 0.2354], ["N", "4i", 0.31, 0, 0.6682], ["N", "4i", 0.3434, 0, 0.1376]], "relaxed_in": "r²SCAN", "starting_structure": "a calculated one from the Materials Cloud three-dimensional crystals database, as copied in the data set Massive Atomic Diversity"}, "ground_state": {"method": "r²SCAN", "program": "dft", "energy_above_hull_meV_per_atom": 0, "magnetic_order": "none"}, "notes_on_the_results": {"notes": ["The conductivity would be 15% higher without four-phonon scattering, and unchanged in the relaxation-time approximation.", "Our own correction for the longest sound waves, which phono3py's mesh samples poorly, gives 12% of the conductivity.", "A separate calculation of its harmonic spectrum, by frozen waves, found no imaginary mode at its own wavevectors."]}, "run_times": {"this_property": ["Drawing of randomly displaced supercells: 2 s on 4 vCPUs (AMD EPYC).", "r²SCAN single point, 78 runs: from 6 s (33 atoms, 2×2×2 k-mesh) to 30 s (55 atoms, 6 k-points) on 4 vCPUs, summing to 18 min.", "r²SCAN single point, 54 runs: from 5 s (55 atoms, 2×2×2 k-mesh) to 20 s (55 atoms, 8 k-points) on 16 vCPUs, summing to 7.9 min.", "r²SCAN DFPT permittivity and Born charges with their ground state (11 atoms, 135 k-points, 240-point k-mesh for the field's response in a reduced basis): 2.0 min on 16 vCPUs (AMD EPYC).", "phono3py and FourPhonon, phonon Boltzmann transport with three-phonon scattering and randomly sampled four-phonon processes, after a fit of force constants to given forces (11 atoms, 702 three-phonon q-points): 3.4 min on 16 vCPUs (Intel Xeon).", "Together these used 4.7 vCPU-hours."]}}